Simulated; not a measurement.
{"film": "amorphous SiO₂ of low density", "gas": "HCl", "method": "Plane-wave PAW DFT in VASP 6.6.1, at Γ, in fixed periodic cells with one neutral molecule or atom of the gas. The learned potential PET-MAD-S 1.6, with D3, proposed the sites and paths, and chose the optimiser's steps. Any structure here was then relaxed on r²SCAN+rVV10's own forces, with a cutoff of 400 eV and VASP's standard PAW datasets for most non-metals. Those settings also gave the vibrations, and leave multiple bonds such as N₂'s about 1% too long. Energies are single points at those structures, with more accurate datasets and a cutoff of 600 eV, in r²SCAN+rVV10, rev-vdW-DF2, PBE0-D3(BJ) and r²SCAN. The last lacks long-range dispersion, and any of them may prefer another site or path than the first's. Spin is assumed to be absent. Energies have no zero-point or thermal term, unless they say so.", "cells": "The film is modelled by 5 periodic cells, with no surface, which were chosen from 12 for a low energy and a wide gap. Each was built from chosen groups, with no dangling bond, by Wooten, Winer and Weaire's bond switching on our own rough springs, at a chosen 1.8 g/cm³, so its chemistry is assumed, and a deposited film has more defects. The learned potential PET-MAD-S 1.6 then relaxed each, with or without a brief anneal, and kept whichever of 60 or more local disturbances lowered it, and r²SCAN+rVV10 relaxed it to zero stress. This case tried 5 of them, with their atoms relaxed again in VASP.", "check_against_measurements": "This case has no verdict of its own. r²SCAN+rVV10's medians, with zero-point energy, were compared with measurements by marks that were set beforehand. Plain, melt-quenched amorphous SiO₂ passes, against silica glass. For He, Ne, H₂, O₂, Ar and N₂ the barriers to diffusion are off by 0.11 eV (14%) on average, and the permeabilities, at 200 to 1,000 °C, by a factor of 5. With Kr too, the permeabilities' activation energies are off by 0.16 eV (19%). Ar's barriers are too high, and O₂'s and N₂'s too low. SiO₂ of ordinary density that was built by bond switching is too open: its permeabilities are about 30 times too high, and their activation energies just miss their mark of 25%. A looser set of four barriers to diffusion, whose real films may differ from these cells, is off by 44%, and misses its mark of 35%. He's in amorphous ZrSiO₄ is within 1%, and water's is too low by under 10% in SiO₂ and by about a quarter in porous SiCOH, but H₂'s in hydrogenated carbon is six times too high. Against membranes that probably have pores or defects, with no mark, the activation energies of He and H₂ in SiC:H are six to eight times too high, and in the most methylated SiCOH, He's is about 20% too high and CO₂'s a third of the measured one. So a deposited film may pass a gas far more easily than these cells do.", "known_errors": "These are of the barrier to permeation in r²SCAN+rVV10, with percentages of the values' mean size. A case's cells scatter by 0.42 eV (37%) on average, as a standard deviation, so a median of five is itself rough. In cells of 22 films, nearly all of light elements, eight k-points or single points in a second code (our DFT code) each moved it by under 0.01 eV (under 1%) on average. Relaxing at the final settings moved it by 0.02 eV (1%), mostly through one cell that fell by a fifth. In the learned potential, eight copies of the cell with one molecule lowered it by 0.04 eV (3%) on average, and by up to 0.12 eV, in the 20 that converged. A harder search from another seed gave the same value, to 0.03 eV, in 24 of 28 cells, a lower one in two, a higher one in one, and no path in one. ", "film_alone": {"atoms_in_a_cell": {"Si": 36, "O": 72}, "density_g_per_cm3": 1.95, "median_gap_at_Γ_eV": {"r²SCAN+rVV10": 6.31, "rev-vdW-DF2": 5.48, "PBE0-D3(BJ)": 8.24, "r²SCAN": 6.42}}, "definitions": "A cell's path is the lowest that was found on which the gas can go on without end, in any one direction, through the periodic film. A window is a narrow place between two voids, and a top is a maximum of the energy along a path. The barrier to permeation is the highest top's energy minus the free gas's, and is negative where the whole path lies below that. The barrier to diffusion is that top's energy minus the cell's lowest site's, for a gas that has come to equilibrium among the sites. The gas has to stay whole, with no new covalent bond, though it may bind to a metal's ion, and H₂O, NH₃, HF and H₂ to any cation. Nothing here includes pinholes, cracks, grain boundaries, pores wider than a cell or transport after a reaction, any of which can carry far more in a real film. The potential searched the windows, dropping any hop in which the gas reacts, and it alone shows that a path joins up. DFT converged those of its tops that could be the highest, and their rivals, and then relaxed to both sides of the highest. A ring is a loop of the film's bonds at that top. The gas is followed in straight lines from the top to the minima on both sides, and may cross the smallest ring well before or after the top, which counts only if that ring is still whole. A larger ring is also named if one was found around the gas at the top. A top's lowest vibration is taken for the one along the path, and is left out. The gas's vibrations are harmonic, with the film held. One whose force constant is negative or under 0.05 eV/Å² is listed as soft, and is raised to that wherever it's used. The film's strain energy is that of its atoms as they stand, with the gas taken away, minus the relaxed film's. Two of the film's atoms count as bonded up to 0.33 Å beyond their covalent radii's sum, but not a metal to a metal, Si or Ge, nor two cations that only share an edge. A bond is listed as broken or made only if their distance also changes by more than 0.5 Å.", "cells_with_a_value": 5, "median_barrier_to_permeation_eV": {"r²SCAN+rVV10": -0.09, "rev-vdW-DF2": 0.01, "PBE0-D3(BJ)": -0.07, "r²SCAN": 0.14}, "methods_with_dispersion_agree_on_that": {"on_the_sign": false, "spread_eV": 0.1, "as_a_percent_of_r²SCAN+rVV10's": 111}, "median_barrier_to_diffusion_eV": {"r²SCAN+rVV10": 0.33, "rev-vdW-DF2": 0.38, "PBE0-D3(BJ)": 0.35, "r²SCAN": 0.35}, "r²SCAN+rVV10's_medians_with_the_gas's_zero-point_energy_eV": {"permeation": -0.03, "diffusion": 0.35}, "rough_permeability": {"about": "By transition-state theory at each cell's highest top alone: (kT/h) × (q_top/q_gas) × exp(−E/kT) × L²/(3V) ÷ RT. E is the barrier to permeation with no zero-point energy, L the path's repeat and V the cell's volume. q_top is the partition function of the gas's vibrations there, less the lowest, and q_gas the free ideal gas's in a unit volume, both from the bottoms of their wells. Every method takes r²SCAN+rVV10's vibrations. For a dilute gas, the flux through a film is this times the difference in pressure, divided by the thickness. It leaves out other paths and tops, tunnelling, the film's own motion and any change in the film on heating. It's therefore uncertain by a power of ten at best, and by many where the barrier is high, the film is cold or the cells differ. At 25 °C the median cell's lowest site would be half full at about 1e5 Pa, above which the gas isn't dilute and this may not hold.", "median_log10_of_mol_per_m_s_Pa": {"25 °C": {"r²SCAN+rVV10": -14.5, "rev-vdW-DF2": -16.2, "PBE0-D3(BJ)": -14.8, "r²SCAN": -18.4}, "200 °C": {"r²SCAN+rVV10": -14.7, "rev-vdW-DF2": -15.8, "PBE0-D3(BJ)": -14.9, "r²SCAN": -17.2}, "400 °C": {"r²SCAN+rVV10": -14.8, "rev-vdW-DF2": -15.6, "PBE0-D3(BJ)": -14.9, "r²SCAN": -16.5}, "900 °C": {"r²SCAN+rVV10": -14.7, "rev-vdW-DF2": -15.2, "PBE0-D3(BJ)": -14.8, "r²SCAN": -15.7}}, "r²SCAN+rVV10's_in_each_cell": {"25 °C": [-14.5, -13.1, -14.7, -27.5, -13.0], "200 °C": [-14.7, -13.6, -14.9, -23.0, -13.5], "400 °C": [-14.8, -13.8, -14.9, -20.7, -13.7], "900 °C": [-14.7, -13.8, -14.8, -18.3, -13.8]}}, "by_cell": {"cell 1": {"search": "The potential tried 69 windows and relaxed 12 hops among 57 sites, in 10,776 force calls. The path repeats after 12.0 Å. DFT was run at 1 of its 7 tops, and at 0 of rival paths.", "highest_top": {"energy_above_the_free_gas_eV": {"r²SCAN+rVV10": -0.09, "rev-vdW-DF2": 0.02, "PBE0-D3(BJ)": -0.07, "r²SCAN": 0.14}, "r²SCAN+rVV10": {"it_is": "the highest of a few structures that were relaxed across the path, as no saddle converged near the proposed one", "zero-point_energy_above_the_free_gas's_eV": 0.06, "gas's_wavenumbers_per_cm": [90, 180, 380, 500, 2710], "gas's_bonds_Å": [1.293], "nearest_contacts_Å": "H···O 1.77, H···O 2.64, H···Si 2.69, H···Si 2.84, Cl···O 2.97, H···O 3.00", "gas's_Bader_charge": -0.02, "from_its_centre_to_the_untouched_film's_nearest_atom_Å": 2.79, "film's_largest_move_Å": "O 0.21", "film's_strain_energy_eV": 0.1, "film's_bonds_changed": "none", "gas's_atoms_from_its_centre_Å": "Cl 0.02 -0.02 0.02; H -0.85 0.74 -0.55", "film's_atoms_within_4_Å_of_that_centre": "O -2.52 1.23 -0.90; O 2.18 -2.00 0.51; O 1.79 -1.37 -2.01; O 1.81 -0.21 2.45; O -1.83 2.21 1.41; O 0.50 2.05 2.72; Si 2.85 -1.19 1.74; Si -3.09 1.77 0.52; Si 2.72 -2.19 -1.00; O 0.49 0.12 -3.69; Si -1.09 2.28 2.84; Si -3.21 0.34 -2.08; Si 1.46 0.97 3.47; O -2.12 0.45 -3.25; Si 1.89 -0.61 -3.42; O -3.78 0.43 1.09"}}, "barrier_to_diffusion_eV": {"r²SCAN+rVV10": 0.37, "rev-vdW-DF2": 0.44, "PBE0-D3(BJ)": 0.39, "r²SCAN": 0.37}, "the_step_across_that_top_in_r²SCAN+rVV10": {"gas's_move_Å": 4.6, "film's_largest_move_Å": 0.1, "smallest_ring_found_that_the_gas_passes_through": "Si₈O₈", "top_above_the_minima_on_its_two_sides,_at_the_relaxations'_settings_eV": [0.28, 0.35]}}, "cell 2": {"search": "The potential tried 71 windows and relaxed 17 hops among 65 sites, in 13,718 force calls. The path repeats after 12.5 Å. DFT was run at 1 of its 9 tops, and at 1 of rival paths.", "highest_top": {"energy_above_the_free_gas_eV": {"r²SCAN+rVV10": -0.13, "rev-vdW-DF2": -0.08, "PBE0-D3(BJ)": -0.13, "r²SCAN": 0.08}, "r²SCAN+rVV10": {"it_is": "a converged saddle", "zero-point_energy_above_the_free_gas's_eV": 0.04, "gas's_wavenumbers_per_cm": [90, 140, 150, 330, 2920], "gas's_bonds_Å": [1.28], "nearest_contacts_Å": "H···O 2.35, H···O 2.40, Cl···O 2.82, H···O 2.98, H···O 3.01, H···O 3.10", "gas's_Bader_charge": 0.0, "from_its_centre_to_the_untouched_film's_nearest_atom_Å": 2.72, "film's_largest_move_Å": "O 0.38", "film's_strain_energy_eV": 0.07, "film's_bonds_changed": "none", "gas's_atoms_from_its_centre_Å": "Cl -0.02 -0.02 -0.02; H 0.57 0.88 0.67", "film's_atoms_within_4_Å_of_that_centre": "O -0.89 -2.44 -1.18; O -0.73 2.89 0.66; O 1.75 -2.59 -0.40; O -2.18 1.22 2.06; O 2.82 1.56 0.61; Si 0.35 -3.35 -0.67; Si -2.19 2.65 1.29; O 1.45 3.35 -0.73; O -3.57 0.41 -1.14; Si -0.01 3.90 -0.37; O -2.41 -1.19 -2.90"}}, "barrier_to_diffusion_eV": {"r²SCAN+rVV10": 0.27, "rev-vdW-DF2": 0.3, "PBE0-D3(BJ)": 0.28, "r²SCAN": 0.28}, "the_step_across_that_top_in_r²SCAN+rVV10": {"gas's_move_Å": 5.4, "film's_largest_move_Å": 0.0, "smallest_ring_found_that_the_gas_passes_through": "Si₁₀O₁₀", "top_above_the_minima_on_its_two_sides,_at_the_relaxations'_settings_eV": [0.21, 0.24]}}, "cell 3": {"search": "The potential tried 71 windows and relaxed 20 hops among 56 sites, in 15,457 force calls. The path repeats after 12.1 Å. DFT was run at 1 of its 6 tops, and at 1 of rival paths.", "highest_top": {"energy_above_the_free_gas_eV": {"r²SCAN+rVV10": -0.08, "rev-vdW-DF2": 0.01, "PBE0-D3(BJ)": -0.06, "r²SCAN": 0.14}, "r²SCAN+rVV10": {"it_is": "the highest of a few structures that were relaxed across the path, as no saddle converged near the proposed one", "zero-point_energy_above_the_free_gas's_eV": 0.06, "gas's_wavenumbers_per_cm": [80, 200, 440, 580, 2650], "gas's_bonds_Å": [1.296], "nearest_contacts_Å": "H···O 1.67, H···O 2.66, H···Si 2.68, Cl···O 2.71, H···Si 2.75, H···O 2.80", "gas's_Bader_charge": -0.02, "from_its_centre_to_the_untouched_film's_nearest_atom_Å": 2.44, "film's_largest_move_Å": "O 0.31", "film's_strain_energy_eV": 0.17, "film's_bonds_changed": "none", "gas's_atoms_from_its_centre_Å": "Cl 0.00 -0.03 0.02; H 0.13 1.13 -0.54", "film's_atoms_within_4_Å_of_that_centre": "O -0.78 -2.50 0.81; O 0.33 2.70 -1.05; Si 0.26 -3.37 -0.08; O 2.36 1.42 -1.96; O 1.80 -2.90 0.04; O -1.39 3.02 0.86; Si -2.18 -2.18 1.54; O -2.71 1.12 1.99; O -3.23 -1.52 0.52; O -1.96 -1.22 2.82; Si 1.88 2.91 -1.51; Si -0.71 3.74 -0.38; O -0.18 -3.48 -1.66"}}, "barrier_to_diffusion_eV": {"r²SCAN+rVV10": 0.33, "rev-vdW-DF2": 0.38, "PBE0-D3(BJ)": 0.35, "r²SCAN": 0.35}, "the_step_across_that_top_in_r²SCAN+rVV10": {"gas's_move_Å": 4.1, "film's_largest_move_Å": 0.1, "smallest_ring_found_that_the_gas_passes_through": "Si₉O₉", "top_above_the_minima_on_its_two_sides,_at_the_relaxations'_settings_eV": [0.34, 0.27]}}, "cell 4": {"search": "The potential tried 71 windows and relaxed 39 hops among 72 sites, in 29,332 force calls. The path repeats after 12.5 Å. DFT was run at 4 of its 6 tops, and at 1 of rival paths.", "highest_top": {"energy_above_the_free_gas_eV": {"r²SCAN+rVV10": 0.66, "rev-vdW-DF2": 0.74, "PBE0-D3(BJ)": 0.69, "r²SCAN": 0.93}, "r²SCAN+rVV10": {"it_is": "the highest of a few structures that were relaxed across the path, as no saddle converged near the proposed one", "zero-point_energy_above_the_free_gas's_eV": 0.07, "gas's_wavenumbers_per_cm": [160, 220, 360, 580, 2730], "gas's_bonds_Å": [1.291], "nearest_contacts_Å": "H···O 1.83, H···O 2.41, H···O 2.55, H···Si 2.64, Cl···O 2.69, H···Si 2.70", "gas's_Bader_charge": 0.01, "from_its_centre_to_the_untouched_film's_nearest_atom_Å": 2.35, "film's_largest_move_Å": "O 0.44", "film's_strain_energy_eV": 0.5, "film's_bonds_changed": "none", "gas's_atoms_from_its_centre_Å": "Cl 0.00 -0.01 -0.03; H 0.03 0.39 1.19", "film's_atoms_within_4_Å_of_that_centre": "O 0.24 -2.36 -1.34; O 0.12 2.72 0.58; Si 1.37 2.44 -0.44; O -1.57 -2.22 0.94; O 1.18 1.86 -1.94; O 2.51 1.62 0.40; O 0.42 1.32 2.72; Si -1.00 -2.91 -0.42; O -1.20 -0.80 3.09; Si 0.42 2.88 2.16; O 1.06 -0.93 -3.44; Si 0.73 -2.42 -2.87; Si -2.01 -2.08 2.50; Si -0.51 0.48 3.78"}}, "barrier_to_diffusion_eV": {"r²SCAN+rVV10": 1.06, "rev-vdW-DF2": 1.1, "PBE0-D3(BJ)": 1.1, "r²SCAN": 1.16}, "the_step_across_that_top_in_r²SCAN+rVV10": {"gas's_move_Å": 4.8, "film's_largest_move_Å": 0.8, "smallest_ring_found_that_the_gas_passes_through": "Si₈O₈", "top_above_the_minima_on_its_two_sides,_at_the_relaxations'_settings_eV": [1.03, 0.61]}}, "cell 5": {"search": "The potential tried 72 windows and relaxed 37 hops among 75 sites, in 25,553 force calls. The path repeats after 12.3 Å. DFT was run at 4 of its 11 tops, and at 0 of rival paths.", "highest_top": {"energy_above_the_free_gas_eV": {"r²SCAN+rVV10": -0.13, "rev-vdW-DF2": -0.06, "PBE0-D3(BJ)": -0.09, "r²SCAN": 0.09}, "r²SCAN+rVV10": {"it_is": "the highest of a few structures that were relaxed across the path, as no saddle converged near the proposed one", "zero-point_energy_above_the_free_gas's_eV": 0.04, "gas's_wavenumbers_per_cm": [90, 150, 170, 240, 2930], "gas's_bonds_Å": [1.28], "nearest_contacts_Å": "H···O 2.71, H···O 2.74, H···O 2.91, Cl···O 3.09, Cl···O 3.13, Cl···O 3.15", "gas's_Bader_charge": 0.02, "from_its_centre_to_the_untouched_film's_nearest_atom_Å": 2.72, "film's_largest_move_Å": "O 0.24", "film's_strain_energy_eV": 0.07, "film's_bonds_changed": "none", "gas's_atoms_from_its_centre_Å": "Cl -0.02 0.00 -0.03; H 0.55 0.14 1.11", "film's_atoms_within_4_Å_of_that_centre": "O -0.91 -2.02 1.96; O -2.43 -0.69 -1.83; O 1.83 2.47 0.61; O -0.31 0.27 -3.13; O 1.47 1.98 -1.97; Si 1.33 3.08 -0.82; Si -1.27 -3.15 0.86; Si -1.94 0.34 -2.94; O -2.46 -2.60 -0.06; O -1.37 0.23 3.30; O 0.01 -3.63 -0.02; O -0.23 3.59 -0.69; Si -1.99 -1.21 2.87; Si 0.74 1.51 -3.34; O -2.25 1.89 -2.54; Si -3.37 -1.71 -1.04"}}, "barrier_to_diffusion_eV": {"r²SCAN+rVV10": 0.27, "rev-vdW-DF2": 0.3, "PBE0-D3(BJ)": 0.3, "r²SCAN": 0.27}, "the_step_across_that_top_in_r²SCAN+rVV10": {"gas's_move_Å": 5.3, "film's_largest_move_Å": 0.1, "smallest_ring_found_that_the_gas_passes_through": "Si₉O₉", "top_above_the_minima_on_its_two_sides,_at_the_relaxations'_settings_eV": [0.2, 0.19]}}}, "run_times": ["r²SCAN+rVV10 relaxation and vibrations of the free gas, in VASP (2 atoms): 303 s on 16 vCPUs (Intel Xeon).", "single points in r²SCAN+rVV10, then rev-vdW-DF2, then r²SCAN, then PBE0-D3(BJ), in VASP, 16 runs (2 to 110 atoms): 176 to 2,190 s each on 16 vCPUs (AMD EPYC, Intel Xeon).", "r²SCAN+rVV10 relaxation of the film alone, in VASP, 7 runs (108 atoms): 182 to 894 s each on 16 vCPUs (AMD EPYC, Intel Xeon).", "the search for sites and paths with the learned potential PET-MAD-S 1.6, 5 runs (110 atoms): 1,352 to 4,369 s each on 16 vCPUs (AMD EPYC, Intel Xeon).", "r²SCAN+rVV10 relaxation of the gas at a site, in VASP, 20 runs (110 atoms): 161 to 421 s each on 16 vCPUs (AMD EPYC, Intel Xeon).", "r²SCAN+rVV10 search for the saddle at a top, in VASP, 14 runs (110 atoms): 336 to 1,730 s each on 16 vCPUs (AMD EPYC, Intel Xeon).", "r²SCAN+rVV10 relaxations from both sides of the highest top, in VASP, 5 runs (110 atoms): 1,138 to 2,195 s each on 16 vCPUs (AMD EPYC, Intel Xeon).", "single points in r²SCAN+rVV10, in VASP, 10 runs (108 atoms): 280 to 509 s each on 16 vCPUs (AMD EPYC, Intel Xeon).", "r²SCAN+rVV10 vibrations of the gas in the held film, in VASP, 10 runs (110 atoms): 620 to 1,341 s each on 16 vCPUs (AMD EPYC, Intel Xeon)."]}